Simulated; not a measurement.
{"formula": "SrB6", "space_group": "Pm-3m", "property": "Raman spectrum", "method": {"name": "harmonic modes at Γ, from force constants by perturbation theory in r²SCAN", "program": "The DFT code, with our own scripts for the modes and their symmetries", "known_error": "In our tests on 8 metals, half of 23 measured Raman lines were met within 2.1%, but three were 13 to 15% off."}, "notes": ["Only a few kinds of bond are examined in naming a mode's motion, so it may also stretch others.", "The lines' areas aren't calculated.", "The k-points can move a metal's low modes far: in our tests a denser mesh raised one by half in one metal, and made a large imaginary one real in another."], "caution": "Some of these results are doubtful; see the notes after them.", "structure": {"cell": {"a": 4.189}, "sites": [["Sr", "1a", 0, 0, 0], ["B", "6f", 0.2035, 0.5, 0.5]], "relaxed_in": "r²SCAN", "starting_structure": "a measured one from the Crystallography Open Database"}, "values": {"lines_allowed_by_symmetry": 3, "strongest_line_cm-1": null, "strongest_line_percent_of_area": null, "strongest_line_efficiency_1e-9_per_cm_per_sr": null, "total_efficiency_1e-9_per_cm_per_sr": null, "lines": [{"frequency_cm-1": 790, "symmetry": "T2g", "kinetic_energy_and_motion": "B 100%; stretches B–B"}, {"frequency_cm-1": 1091, "symmetry": "Eg", "kinetic_energy_and_motion": "B 100%; stretches B–B"}, {"frequency_cm-1": 1216, "symmetry": "A1g", "kinetic_energy_and_motion": "B 100%; stretches B–B"}], "optical_modes_by_where_symmetry_allows_them": {"Raman": "A1g + Eg + T2g", "infrared": "2T1u", "neither Raman nor infrared": "T1g + T2u"}}, "ground_state": {"method": "r²SCAN", "program": "dft", "energy_above_hull_meV_per_atom": 0, "magnetic_order": "none"}, "notes_on_the_results": {"notes": ["In r²SCAN the crystal has no gap, so any laser would be in resonance.", "A separate calculation of its harmonic spectrum, by frozen waves, found no imaginary mode at its own wavevectors.", "The remaining notes are on the crystal's structure and ground state.", "The ground state's bands, in r²SCAN, touch or overlap only slightly, and that functional can close a real gap."]}, "run_times": {"this_property": ["r²SCAN DFPT Γ-point phonons with their ground state (7 atoms, 1,372 k-points): 31 s on 16 vCPUs (AMD EPYC)."]}}